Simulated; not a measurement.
{"formula": "Pd8Al2Se", "space_group": "C2/m", "property": "relaxed structure and formation energy", "method": {"name": "r²SCAN", "program": "dft", "known_error": "On alloys and other crystals with few anions or none in our tests, it missed measured formation enthalpies by 0.05 eV per atom and volumes by 1.5% on average. Its competing phases and elements may have used any of our builds. Put on one zero, their energies agreed within 0.13 meV per atom in nine of ten, but about one magnetic run in fifty ended in another state."}, "notes": ["The hull is built from a list of measured and predicted phases of these elements, in the same method. Most of those were relaxed by a learned potential and then loosely by DFT, which in a few left the potential's cell as it was.", "In our tests the cohesive energies of 22 transition metals missed by 0.4 eV per atom on average, and a compound carries its elements' errors in proportion.", "The states at the Fermi level are averaged over about 0.1 eV.", "A label such as Pd1 counts that element's sites, in the structure's order.", "The formation energy is relative to fcc Pd (ferromagnetic in r²SCAN, unlike the real metal; the moments lower that metal by about 10 meV per Pd atom), fcc Al and trigonal Se."], "caution": "Some of these results are doubtful; see the notes after them.", "values": {"formation_energy_eV_per_atom": -0.525, "energy_above_hull_meV_per_atom": 28, "cohesive_energy_eV_per_atom": 4.39, "band_gap_eV": 0.0, "states_at_fermi_level_per_eV_per_atom": 0.39, "unenhanced_sommerfeld_coefficient_mJ_per_K2_per_mol_of_atoms": 0.92, "density_g_per_cm3": 9.76, "volume_Å3_per_atom": 15.22, "magnetic_order": "none", "dimensions_of_bonding": 3, "is_polar": false, "nearest_neighbours_Å": {"Pd–Al": 2.43, "Pd–Se": 2.52}, "neighbours": {"Pd1": "1 Se at 2.56 Å, 2 Al at 2.62 Å and 9 Pd at 2.76 to 3.11 Å", "Pd2": "3 Al (1 at 2.49 and 2 at 2.59 Å), 1 Se at 2.52 Å and 6 Pd at 2.76 to 2.87 Å", "Pd3": "3 Al (1 at 2.43 and 2 at 2.64 Å) and 8 Pd at 2.78 to 3.07 Å", "Pd4": "1 Al at 2.46 Å, 2 Se at 2.57 Å and 8 Pd at 2.80 to 3.09 Å", "Al": "9 Pd at 2.43 to 2.64 Å", "Se": "8 Pd (2 at 2.52, 2 at 2.56 and 4 at 2.57 Å) [SePd₈ cube]"}, "shortest_distances_of_other_pairs_Å": {"Al–Al": 3.94}, "lowest_mixture_of_other_formulas": [{"formula": "Pd13Al5", "space_group": "C2/m", "share_of_atoms": 0.427, "formation_energy_eV_per_atom": -0.714, "structure_is_by_analogy": true}, {"formula": "Pd5Al", "space_group": "Pnma", "share_of_atoms": 0.379, "formation_energy_eV_per_atom": -0.463, "structure_is_from": "the Materials Project"}, {"formula": "Pd17Se15", "space_group": "Pm-3m", "share_of_atoms": 0.194, "formation_energy_eV_per_atom": -0.375, "structure_is_from": "the Materials Project"}], "energy_above_that_mixture_meV_per_atom": 28}, "structure": {"cell": {"a": 14.902, "b": 4.113, "c": 5.731, "beta": 107.63}, "sites": [["Pd", "4i", 0.0975, 0, 0.4529], ["Pd", "4i", 0.1634, 0, 0.9578], ["Pd", "4i", 0.2952, 0, 0.7001], ["Pd", "4i", 0.4724, 0, 0.2379], ["Al", "4i", 0.3153, 0, 0.2958], ["Se", "2a", 0, 0, 0]], "relaxed_in": "r²SCAN", "before_relaxation": {"source": "a calculated one from the Alexandria database", "space_group": "C2/m", "cell": {"a": 14.917, "b": 4.164, "c": 5.791, "beta": 107.45}, "sites": [["Pd", "4i", 0.0978, 0, 0.4534], ["Pd", "4i", 0.1636, 0, 0.9564], ["Pd", "4i", 0.298, 0, 0.7053], ["Pd", "4i", 0.473, 0, 0.238], ["Al", "4i", 0.3146, 0, 0.2979], ["Se", "2a", 0, 0, 0]]}}, "notes_on_the_results": {"notes": ["DFT reaches this structure both by itself and after a learned potential has taken the relaxation's first steps. No distortion of lower symmetry was looked for, except any that an order of spins or orbitals brings, so the crystal may be unstable against one.", "Another structure of this formula, one built by analogy with a form of Pd₈In₂Se, in space group P4/mmm, lies 16 meV per atom below the crystal. That structure has a formation energy of −0.541 eV per atom and 15.2 Å³ per atom, and is listed with 11 atoms in its primitive cell. On its own mesh of k-points, that structure's gap is zero in r²SCAN.", "No lower state came from starting with parallel spins."]}, "run_times": {"relaxation_and_ground_state": ["The learned potential PET-MAD, first guess at the structure, which DFT may not use (11 atoms): 12 s on 4 vCPUs (AMD EPYC).", "r²SCAN single point, 3 runs (11 atoms): from 17 s (72 k-points, spin-polarised) to 17 s (200 k-points, light settings) on 4 vCPUs (Intel Xeon), summing to 51 s.", "r²SCAN single point, 3 runs (11 atoms): from 8 s (200 k-points, spin-polarised, light settings) to 15 s (576 k-points) on 16 vCPUs (AMD EPYC), summing to 31 s.", "r²SCAN relaxation, 2 runs (11 atoms): 6 s (100 k-points, 4 steps) and 10 s (243 k-points, 7 steps) on 16 vCPUs.", "r²SCAN single point with band energies (11 atoms, 288 k-points, bands at 372 k-points): 14 s on 16 vCPUs (AMD EPYC).", "Together these used 20 vCPU-minutes."]}}